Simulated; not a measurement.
{"formula": "ZnMnPa2O8", "space_group": "C2", "property": "electric field gradients and quadrupole couplings", "method": {"name": "r²SCAN", "program": "dft", "known_error": "In our tests on 74 crystals, none a known magnet or with a U, 83 quadrupole couplings lay typically 10% from the measured ones, but small ones can be far off, and in four salts with nearly degenerate d orbitals Fe's Mössbauer splittings were mostly 1.6 to 3 times too large."}, "notes": ["The gradients are for atoms at rest. Vzz is the tensor's principal value of largest size. A coupling is the size of eQVzz/h, for the isotope's tabulated quadrupole moment Q (Stone, IAEA, INDC(NDS)-0833, 2021). A site's number counts its element's sites in the structure's order.", "Spin–orbit coupling is left out, which can move the gradients at and beside Pa. In our tests it moved some heavy elements' by next to nothing, and Bi's in Bi₂Se₃ by over half.", "The gradients are those of the magnetic state, whose order, uneven filling of the orbitals or slight distortion can give a site a gradient or an asymmetry that the structure's symmetry forbids. Where it makes a site's atoms differ, the largest is given. An NQR line leaves out the hyperfine field of that order, which would split it.", "The remaining notes are on the crystal's structure and ground state.", "Few compounds of Pa have been made, so a missing competing phase is likelier than usual.", "r²SCAN can choose the wrong magnetic order, or give one to a crystal that really has none."], "caution": "Some of these results are doubtful; see the notes after them.", "values": {"sites": {"Zn": {"Vzz_1e21_V_per_m2": -4.75, "asymmetry": 0.05, "isotope": "67Zn", "quadrupole_coupling_size_MHz": 14.0, "highest_NQR_line_MHz": 4.2}, "Mn": {"Vzz_1e21_V_per_m2": -2.22, "asymmetry": 0.37, "Vzz_axis": "at 85° to its shortest bond (to O)", "isotope": "55Mn", "quadrupole_coupling_size_MHz": 17.7, "highest_NQR_line_MHz": 5.17}, "Pa1": {"Vzz_1e21_V_per_m2": null}, "Pa2": {"Vzz_1e21_V_per_m2": null}, "O1": {"Vzz_1e21_V_per_m2": 7.21, "asymmetry": 0.19, "isotope": "17O", "quadrupole_coupling_size_MHz": 4.46, "highest_NQR_line_MHz": 1.33}, "O2": {"Vzz_1e21_V_per_m2": 3.82, "asymmetry": 0.54, "isotope": "17O", "quadrupole_coupling_size_MHz": 2.36, "highest_NQR_line_MHz": 0.675}, "O3": {"Vzz_1e21_V_per_m2": 5.9, "asymmetry": 0.21, "isotope": "17O", "quadrupole_coupling_size_MHz": 3.65, "highest_NQR_line_MHz": 1.09}, "O4": {"Vzz_1e21_V_per_m2": 4.64, "asymmetry": 0.58, "isotope": "17O", "quadrupole_coupling_size_MHz": 2.87, "highest_NQR_line_MHz": 0.815}}}, "structure": {"cell": {"a": 6.723, "b": 10.866, "c": 5.009, "beta": 129.81}, "sites": [["Zn", "2a", 0, 0, 0], ["Mn", "2b", 0, 0.819, 0.5], ["Pa", "2a", 0, 0.5306, 0], ["Pa", "2b", 0, 0.2647, 0.5], ["O", "4c", 0.1518, 0.697, 0.4145], ["O", "4c", 0.1657, 0.11, 0.8812], ["O", "4c", 0.2341, 0.3569, 0.0227], ["O", "4c", 0.234, 0.9283, 0.4781]], "relaxed_in": "r²SCAN", "starting_structure": "a calculated one from the Alexandria database"}, "ground_state": {"method": "r²SCAN", "program": "dft", "energy_above_hull_meV_per_atom": 63, "magnetic_order": "antiferromagnetic"}, "notes_on_the_results": {"notes": ["In 10²¹ V/m², Vzz comes out as +61.1 (asymmetry 0.97) at Pa1 and −26.1 (asymmetry 0.24) at Pa2. That isn't given as a value, since the f shell may be partly filled, and this calculation can't be relied on for which of its orbitals are filled.", "By Löwdin's projections, Mn's d orbitals hold 4.99 electrons, and dxy + dx²−y² − (dxz + dyz)/2 − dz² is −0.01, with z along the axis of Vzz. These counts move charge from anions to cations, so they compare only between sites with like neighbours, and to about 0.03 electron. A positive imbalance makes Vzz more positive, but uneven p orbitals, which aren't counted, often outweigh it.", "Where the asymmetry is near 1, Vzz's sign and axis say little.", "The remaining notes are on the crystal's structure and ground state.", "The crystal's relaxation began in space group I-4 with 12 atoms in the primitive cell, and didn't keep that symmetry.", "Without a U, the gap in r²SCAN of a compound with moments on an open d shell can be several times too narrow."]}, "run_times": {"this_property": ["r²SCAN single point with electric field gradients (24 atoms, 144 k-points, spin-polarised): 78 s on 16 vCPUs (Intel Xeon).", "r²SCAN single point (24 atoms, 144 k-points, spin-polarised): 96 s on 16 vCPUs (Intel Xeon).", "Together these used 46 vCPU-minutes."]}}